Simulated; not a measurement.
{"fragment": "H", "formula": "H", "covered_by": "F*, 8 in the cell, or 7.8 a nm²", "face": "Ir(111)", "about": "Part of a network of reactions for the thermal atomic layer deposition of Ir on itself. The slab was cut from the crystal at rev-vdW-DF2's lattice (a = 3.859 Å), and is 11.1 Å thick, with its lowest 67% of atoms held. In rev-vdW-DF2's tests of this slab with Cl, CO and an adatom, a finer k-mesh than the energies' moved an energy of adsorption by up to 0.02 eV (1.0%), a wider cell (where the site was the same) by 0.05 eV (2.3%), and more held layers by 0.06 eV (2.9%), where the percentages are of those energies' mean size.", "method": "Plane-wave PAW DFT in our DFT code. rev-vdW-DF2 made the structures and vibrations, from starts that learned potentials proposed, and r²SCAN+rVV10, optB88-vdW and RPBE are single points on those structures. optB88-vdW is close kin to rev-vdW-DF2, so their agreement shows little. RPBE has no dispersion, so it binds large fragments too weakly, to the slab and to each other. A star marks what is adsorbed. Energies are electronic, with no zero-point energy unless they say so. PET-MAD ran with D3 dispersion. The slab is Ir96, with its lowest 64 atoms held, in a cell of 1.03 nm² by 27.5 Å, with a dipole correction. Its k-mesh is 2×2 shifted for structures and 3×3 shifted for energies, which are extrapolated from a Gaussian smearing of 0.2 eV. Each energy had a search for lower electronic states. rev-vdW-DF2's also tested for a magnet, and the other methods have spin only where it found one. In a bond or a structure the slab's atoms are marked (s) and the layer's (l), and z is from the slab's highest atom under the layer alone. Atoms count as bonded within 1.22 times the sum of their covalent radii plus 0.1 Å, and hollows of different stacking aren't told apart. Wavenumbers are with the slab held still, so by the reduced mass the stretch of a bond to one of its atoms is too low, by up to about half where that atom is much the lighter. The layer is held still too, so the stretch of a heavy atom's bond to one of its light atoms can be several times too low. The layer's copies are spectators, and whatever the equation names is added to them. Every structure has that same count, which stay whole on the slab but are arranged anew, and its energy is taken against the layer alone, as its own search arranged it, which needn't be the lowest way. What is added can squeeze the spectators into the rest of a small cell, which can cost more than on a wide face at this coverage. Only a metal atom that is added, bare or in a complex, may bond to spectators, and not if one of its ligands is their like. Any other bond to one counts as another species, and so as another step. Whether such a layer would form, or last at a process's temperature, isn't tested here.", "the_layer_alone_in_rev-vdW-DF2": {"copies_by_their_bonds": {"F to 1 Ir": 8}}, "known_errors": ["Against 9 binding energies of H, O and small molecules on Ru, Rh and Ir, derived from measurements, the mean absolute error was 0.33 eV (29% of the mean size) in rev-vdW-DF2, 0.49 (43%) in r²SCAN+rVV10, 0.33 (29%) in optB88-vdW and 0.29 (25%) in RPBE. In rev-vdW-DF2, all of them were too strong. RPBE's error is mostly that of NH₃ and two alkanes, which it binds too weakly or not at all. In rev-vdW-DF2, 7 differences between them of over 0.2 eV (0.61 on average) were 25% off, and 100% had the right sign. So rev-vdW-DF2 missed our pass mark (0.2 eV and 25%, with differences under 50% off and 85% right in sign). Trends between faces are barely tested. No measured case had a halogen, a precursor or a large ligand, or was on Mo or a compound.", "That check is of clean faces. Among spectators only two values were checked, water's binding among O on Ru and CO's barrier to burning among O on Rh (with 0.44 of a layer, against the measured 0.5), and the mean absolute error was 0.18 eV (20% of the mean size) in rev-vdW-DF2, 0.33 (37%) in r²SCAN+rVV10, 0.18 (21%) in optB88-vdW and 0.27 (30%) in RPBE. These are too few for a pass.", "A lower arrangement may exist. A fragment that is no step's reactant has seldom had such a start.", "Of 161 random states and tops on covered faces, a search twice as long from another seed found one lower by over 0.1 eV for 29 (18%), by 1.12 eV at most, and only a higher one for 25. It found one for 1 of the 2 that had none.", "In 14 random cases with no spin in the narrower cells, VASP's r²SCAN+rVV10 gave the saddles' heights over their two ends within 0.008 eV of this program's on average (1.0% of their mean size), and 0.04 eV at worst."], "search": "The learned potential PET-MAD relaxed 56 starts, and then 32 changes to the lowest. Another learned potential relaxed the lowest again. DFT relaxed 5 of the proposed structures.", "reaction": "0.5 H2(g) → H*", "its_energy_eV": {"covered": {"rev-vdW-DF2": -0.46, "r²SCAN+rVV10": -0.57, "optB88-vdW": -0.43, "RPBE": -0.3, "range": "0.27 eV, 61% of their mean size (0.14 eV without RPBE)", "signs": "agree"}, "clean": {"rev-vdW-DF2": -0.5, "r²SCAN+rVV10": -0.62, "optB88-vdW": -0.47, "RPBE": -0.37}}, "rise_from_the_clean_face_eV": {"rev-vdW-DF2": 0.04, "r²SCAN+rVV10": 0.05, "optB88-vdW": 0.04, "RPBE": 0.08, "range": "0.04 eV, of values near zero (0.01 eV without RPBE)", "signs": "agree"}, "in_rev-vdW-DF2": {"bonded": "H to 1 Ir", "bonded_on_the_clean_face": "H to 1 Ir", "bonds_to_the_slab_Å": {"H1–Ir(s)": [1.6]}, "bader_charge_e": 0.01, "work_function_eV": {"the_layer_alone": 7.64, "with_it": 7.61}, "wavenumbers_cm-1": "426 447 2134", "to_the_nearest_spectators_Å": ["H1–F(l) 2.72", "H1–F(l) 2.72", "H1–F(l) 4.65"], "structure_Å": "H1 0.00 0.00 1.60; Ir(s) -0.05 0.03 0.01; F(l) 2.70 0.04 1.91; F(l) 1.31 -2.36 1.91; F(l) -4.02 2.32 1.90"}, "run_times": ["a search for a fragment's layers with the learned potential PET-MAD (118 atoms): 2,085 s on 16 vCPUs (AMD EPYC).", "anneals by molecular dynamics, and relaxations with a learned potential, and not DFT (104 atoms): 139 s on one shared H100.", "relaxations with a learned potential, and not DFT, 2 runs (104 to 105 atoms): 1 s each on one shared H100.", "rev-vdW-DF2 relaxation of a slab in our DFT code, 9 runs (104 to 105 atoms): 63 to 867 s each on 16 vCPUs (AMD EPYC, Intel Xeon).", "rev-vdW-DF2 single point on a slab in our DFT code, with a search for lower electronic states, 3 runs (104 to 105 atoms): 214 to 591 s each on 16 vCPUs (AMD EPYC, Intel Xeon).", "a search for a fragment's poses with the learned potential PET-MAD (97 atoms): 74 s on 16 vCPUs (Intel Xeon).", "a search for a fragment's poses among spectators with the learned potential PET-MAD (105 atoms): 167 s on 16 vCPUs (AMD EPYC).", "r²SCAN+rVV10 single point on a slab in our DFT code, with a search for lower electronic states, 2 runs (104 to 105 atoms): 203 to 401 s each on 16 vCPUs (AMD EPYC, Intel Xeon).", "optB88-vdW single point on a slab in our DFT code, with a search for lower electronic states, 2 runs (104 to 105 atoms): 80 to 234 s each on 16 vCPUs (AMD EPYC, Intel Xeon).", "RPBE single point on a slab in our DFT code, with a search for lower electronic states, 2 runs (104 to 105 atoms): 52 to 114 s each on 16 vCPUs (AMD EPYC, Intel Xeon).", "rev-vdW-DF2 force constants of an adsorbate by finite differences in our DFT code (105 atoms): 197 s on 16 vCPUs (AMD EPYC)."]}